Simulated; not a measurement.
{"film": "amorphous Ga–Zn oxide (Ga:Zn = 1:5)", "defect": "one added H", "method": "Plane-wave PAW DFT in VASP 6.6.1, with the potentials In_d, Ga_d_GW, Zn, O and H, at 450 eV, in a periodic amorphous cell of about 72 metal atoms, made self-consistent at the one k-point (¼, ¼, ¼). Each run begins with a rough one in PBEsol, which in a charged cell gives a BRMIX warning, as it starts from neutral atoms. Every run is a single point at a structure that r²SCAN relaxed in our DFT code, in a cell that a learned potential had quenched. A defect's structure is a minimum from a search about one site. It needn't be the lowest there, nor its charge the stable one. The cell has one defect for about 100 O, and a uniform background cancels any charge. Its O are matched to the perfect film's by the least movement, which also names any vacant site, and a distance from the defect is from the nearest of that site and its H. r²SCAN and LAK are meta-GGAs, and HSE06 is a screened hybrid. A shift is a core electron's binding energy, as XPS sees it, less its element's mean in the perfect cell. An initial-state shift has no hole, and is that of the depth of r²SCAN's 1s level, for the metals too. A shift with the hole comes from the cost in total energy of taking an electron from one atom's O 1s, In 3d, Ga 2p or Zn 2p shell and out of the cell, while the valence electrons relax, without spin, and the atoms and the other core electrons are held. That cost less the 1s level's depth is set against its mean over eight O, or two atoms of that metal, drawn at random from the perfect cell, and the difference is added to the initial-state shift. A defect's cell is aligned with the perfect one on the levels of the half of the atoms that lie furthest from the defect. The atoms described are any hydroxyl's O, the nearest metal to any H on metal and, where electrons are trapped, the nearby metal or pair of metals whose spheres gain most s electrons in r²SCAN. Beside an H, those must also match the metals that hold the electrons in our DFT code. If that leaves no O or no metal, the most changed one is added, which is that within 4 Å whose 1s level the defect moves most, up or down. In, Ga and Zn count as bonded to O within 2.65, 2.35 and 2.5 Å, and to H within 2.45, 2.2 and 2.25, and H to O within 1.3.", "film's_making": "The film is modelled by 7 cubic, periodic and stoichiometric cells of 150 atoms, with no surface and no hydrogen of their own. A learned potential cooled each from a melt, at 30 K/ps from 1,900 to 700 K, at no pressure. Most compositions were cooled more slowly, but those like this one then tend to crystallise. 1 more of this film's cells was dropped for beginning to crystallise. r²SCAN relaxed the cells to zero pressure, though a cube keeps a shear stress of about 1 GPa, and aged them: it put a vacancy (neutral, and +2) or a proton at each O, or a hydride beside each metal atom, relaxed, undid that and relaxed again, and kept any form that was over 0.04 eV lower with no O–O or metal–metal bond. A wider search can still find lower ones. A sputtered or ALD film isn't made so, and its structure may differ.", "known_errors": "An initial-state shift can have the wrong sign beside a defect: in our first 450 or so defects, r²SCAN's hole added 0.4 to 1.0 eV at a hydroxyl, and took 0.3 to 1.0 eV from a metal with trapped electrons, 0.2 ± 0.1 from a hydride's metal and 0.1 ± 0.2 from an O beside a vacancy. Beside a charged defect that was alone, with no free carriers, the shifts would be roughly 0.2 eV higher for each positive charge and lower for each negative one, which can be 100% of them, and that isn't added. The few drawn atoms leave the zero of the shifts with a hole unsure by about 0.04 eV, or 8% of a shift of 0.5 eV. In five defects' cells, a cutoff of 600 eV or four k-points moved r²SCAN's shifts by at most 0.01 eV, or 2% of their mean size. Between gases, such shifts were within about 5% of those of PySCF with all electrons, though each metal had only two or three gases. No larger cell was tried, and no second code has repeated a film.", "lab_check": "Against hydroxyls' measured O 1s shifts in eight crystalline hydroxides and oxyhydroxides, r²SCAN's were 14% (0.16 eV) off on average, mostly too small, which passes our bar of 25%. LAK's and HSE06's were 12% off. In amorphous InGaZnO₄, ZnGa₂O₄ and ZnAl₂O₄, seven separations of O 1s from a metal's line, less the same in that metal's own oxide, were 92% (0.23 eV) off in r²SCAN, which misses that bar, though the sources themselves scatter by 0.1 to 0.3 eV. The shifts of metal–metal bonds in GaSe and InSe had the right sign and were 33% too small, but are too few for a test. No shift at a vacancy or a hydride was checked.", "series": "XPS shifts: added H atoms in amorphous Ga–Zn oxide (Ga:Zn = 1:5)", "cell": {"name": "cell 5, site 128", "atoms_with_no_defect": "Ga12 Zn60 O78", "side_Å": 12.34, "film's_density_g/cm³": 5.27}, "charge": "−1", "hydrogen_is": "a hydroxyl", "atoms_within_4_Å_of_the_defect_or_described_below,_by_their_numbers_in_this_cell,_xyz_in_Å": "H 150: 0.00 0.00 0.00; O 87: 0.28 0.54 0.77; O 119: 0.17 -1.00 -1.54; Zn 14: 2.08 -0.29 1.13; Zn 40: -1.25 0.48 2.15; Zn 17: 1.61 0.33 -1.94; Zn 18: 0.22 2.55 0.50; O 97: 1.40 -2.14 0.88; Ga 6: 0.54 -2.66 -0.69; Zn 53: -1.54 -0.74 -2.34; O 128: 3.00 0.28 -0.54; O 86: -2.84 0.73 1.18; O 84: -0.77 2.49 2.33; O 118: -2.98 0.45 -1.93; O 142: 1.65 2.56 -1.94; O 83: -1.39 -1.07 3.24; Zn 12: -3.27 1.69 -0.38; O 93: 2.16 2.87 1.06; Zn 62: 3.14 2.29 -0.60; Zn 36: -1.75 -2.72 2.29; Ga 1: -1.36 3.82 -0.93", "about_this_form": ["Its H is bonded as at charge +1, and metals nearby trap the two further electrons. Except in Ga-rich films with no In, such forms nearly always lie over their site's form at +1 in HSE06, even with the Fermi level at the conduction edge.", "The film doesn't go back once this defect is undone, so its changes include a lasting rearrangement."], "atoms": [{"line": "O 1s of atom 87", "is": "a hydroxyl's O", "neighbours_(and_how_many_O_each_metal_has)": "Zn at 2.01 Å (4 O), Zn at 2.03 Å (3 O), Zn at 2.06 Å (4 O); H at 0.980 Å", "from_the_defect_Å": 0.98, "in_the_perfect_film": "Zn at 1.93 Å (3 O), Zn at 1.94 Å (4 O), Zn at 1.95 Å (4 O), Zn at 2.15 Å (4 O)", "moved_from_there_Å": 0.3, "initial-state_shift_in_r²SCAN_eV": 0.81, "of_which_the_change_from_the_perfect_film_eV": 1.1, "shift_with_the_hole_eV": {"r²SCAN": 1.41, "LAK": 1.52, "HSE06": 1.42}}, {"line": "Ga 2p of atom 1", "is": "a metal with a share of the trapped electrons", "neighbours": "O at 1.87, 1.91 and 1.96 Å; nearest metal Zn at 2.48 Å", "from_the_defect_Å": 4.16, "in_the_perfect_film": "O at 1.82, 1.83, 1.87 and 1.89 Å; nearest metal Zn at 2.63 Å", "moved_from_there_Å": 0.33, "s_electrons_gained_in_r²SCAN": 0.11, "initial-state_shift_in_r²SCAN_eV": 0.19, "of_which_the_change_from_the_perfect_film_eV": 0.15, "shift_with_the_hole_eV": {"r²SCAN": -0.3, "LAK": -0.31, "HSE06": -0.35}}, {"line": "Zn 2p of atom 18", "is": "a metal with a share of the trapped electrons", "neighbours": "O at 2.03, 2.04 and 2.08 Å; nearest metal Ga at 2.48 Å", "from_the_defect_Å": 2.61, "in_the_perfect_film": "O at 1.92, 1.93, 1.95 and 2.00 Å; nearest metal Ga at 2.99 Å", "moved_from_there_Å": 0.34, "s_electrons_gained_in_r²SCAN": 0.05, "initial-state_shift_in_r²SCAN_eV": 0.71, "of_which_the_change_from_the_perfect_film_eV": 1.23, "shift_with_the_hole_eV": {"r²SCAN": 0.21, "LAK": 0.21, "HSE06": 0.17}}], "other_atoms_within_4_Å": {"columns": "the atom (and its neighbours), its distance from the defect in Å, its initial-state shift in r²SCAN, and the change in that from the perfect film, in eV", "rows": ["O 119 (GaZn2) 1.84 0.73 0.47", "Zn 14 (4 O) 2.38 0.02 0.20", "Zn 40 (4 O, was 3 O) 2.53 -0.17 -0.29", "Zn 17 (4 O) 2.55 0.47 0.20", "O 97 (GaZn3) 2.70 0.24 0.11", "Ga 6 (4 O) 2.80 0.13 0.29", "Zn 53 (3 O) 2.90 0.95 0.14", "O 128 (Zn4) 3.06 0.16 0.28", "O 86 (Zn3, was Zn4) 3.16 -0.98 -0.53", "O 84 (GaZn3, was GaZn2) 3.49 0.34 0.44", "O 118 (Zn4) 3.58 0.49 -0.05", "O 142 (GaZn3, was GaZn2) 3.61 -0.35 -0.03", "O 83 (GaZn2) 3.69 -0.09 0.15", "Zn 12 (4 O) 3.70 -0.03 -0.18", "O 93 (GaZn3) 3.74 0.35 0.01", "Zn 62 (4 O) 3.93 -0.06 -0.28", "Zn 36 (3 O, was 4 O) 3.96 0.43 0.47"]}, "initial-state_shifts_in_r²SCAN_of_the_cell's_77_O_other_than_a_hydroxyl's": {"mean_change_from_the_perfect_film_of_the_9_within_4_Å_eV": 0.09, "greatest_eV": {"here": 0.74, "at_the_same_sites_in_the_perfect_film": 0.86}, "number_over_+0.8_eV": {"here": 0, "at_the_same_sites_in_the_perfect_film": 2}}, "rough_addition_to_the_shifts_beside_the_defect_if_it_were_alone,_with_no_background_or_free_carriers,_as_a_point_charge_in_the_film's_calculated_static_permittivity_eV": -0.25, "mean_seconds_for_one_hole_on_16_vCPUs,_with_the_last_two_starting_from_r²SCAN's_orbitals": {"the start in PBEsol": 192, "r²SCAN": 268, "LAK": 308, "HSE06": 2362}, "run_times": ["r²SCAN ground state, with core levels and field gradients, in VASP, 2 runs (150 to 151 atoms): 308 to 395 s each on 16 vCPUs (AMD EPYC, Intel Xeon).", "single points with a core hole in r²SCAN, then LAK, then HSE06, in VASP, 3 runs (151 atoms): 2,659 to 3,449 s each on 16 vCPUs (AMD EPYC, Intel Xeon).", "LAK ground state, with core levels and field gradients, in VASP (151 atoms): 812 s on 16 vCPUs (Intel Xeon).", "HSE06 ground state, with core levels and field gradients, in VASP (151 atoms): 2,196 s on 16 vCPUs (AMD EPYC)."]}